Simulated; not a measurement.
{"fragment": "H2", "formula": "H2", "covered_by": "CO*, 6 in the cell, or 5.8 a nm²", "face": "Ir(111)", "about": "Part of a network of reactions for the thermal atomic layer deposition of Ir on itself. The slab was cut from the crystal at rev-vdW-DF2's lattice (a = 3.859 Å), and is 11.1 Å thick, with its lowest 67% of atoms held. In rev-vdW-DF2's tests of this slab with Cl, CO and an adatom, a finer k-mesh than the energies' moved an energy of adsorption by up to 0.02 eV (1.0%), a wider cell (where the site was the same) by 0.05 eV (2.3%), and more held layers by 0.06 eV (2.9%), where the percentages are of those energies' mean size.", "method": "Plane-wave PAW DFT in our DFT code. rev-vdW-DF2 made the structures and vibrations, from starts that learned potentials proposed, and r²SCAN+rVV10, optB88-vdW and RPBE are single points on those structures. optB88-vdW is close kin to rev-vdW-DF2, so their agreement shows little. RPBE has no dispersion, so it binds large fragments too weakly, to the slab and to each other. A star marks what is adsorbed. Energies are electronic, with no zero-point energy unless they say so. PET-MAD ran with D3 dispersion. The slab is Ir96, with its lowest 64 atoms held, in a cell of 1.03 nm² by 30 Å, with a dipole correction. Its k-mesh is 2×2 shifted for structures and 3×3 shifted for energies, which are extrapolated from a Gaussian smearing of 0.2 eV. Each energy had a search for lower electronic states. rev-vdW-DF2's also tested for a magnet, and the other methods have spin only where it found one. In a bond or a structure the slab's atoms are marked (s) and the layer's (l), and z is from the slab's highest atom under the layer alone. Atoms count as bonded within 1.22 times the sum of their covalent radii plus 0.1 Å, and hollows of different stacking aren't told apart. Wavenumbers are with the slab held still, so by the reduced mass the stretch of a bond to one of its atoms is too low, by up to about half where that atom is much the lighter. The layer is held still too, so the stretch of a heavy atom's bond to one of its light atoms can be several times too low. The layer's copies are spectators, and whatever the equation names is added to them. Every structure has that same count, which stay whole on the slab but are arranged anew, and its energy is taken against the layer alone, as its own search arranged it, which needn't be the lowest way. What is added can squeeze the spectators into the rest of a small cell, which can cost more than on a wide face at this coverage. Only a metal atom that is added, bare or in a complex, may bond to spectators, and not if one of its ligands is their like. Any other bond to one counts as another species, and so as another step. Whether such a layer would form, or last at a process's temperature, isn't tested here.", "the_layer_alone_in_rev-vdW-DF2": {"copies_by_their_bonds": {"C to 1 Ir": 6}}, "known_errors": ["Against 9 binding energies of H, O and small molecules on Ru, Rh and Ir, derived from measurements, the mean absolute error was 0.33 eV (29% of the mean size) in rev-vdW-DF2, 0.49 (43%) in r²SCAN+rVV10, 0.33 (29%) in optB88-vdW and 0.29 (25%) in RPBE. In rev-vdW-DF2, all of them were too strong. RPBE's error is mostly that of NH₃ and two alkanes, which it binds too weakly or not at all. In rev-vdW-DF2, 7 differences between them of over 0.2 eV (0.61 on average) were 25% off, and 100% had the right sign. So rev-vdW-DF2 missed our pass mark (0.2 eV and 25%, with differences under 50% off and 85% right in sign). Trends between faces are barely tested. No measured case had a halogen, a precursor or a large ligand, or was on Mo or a compound.", "That check is of clean faces. Among spectators only two values were checked, water's binding among O on Ru and CO's barrier to burning among O on Rh (with 0.44 of a layer, against the measured 0.5), and the mean absolute error was 0.18 eV (20% of the mean size) in rev-vdW-DF2, 0.33 (37%) in r²SCAN+rVV10, 0.18 (21%) in optB88-vdW and 0.27 (30%) in RPBE. These are too few for a pass.", "A lower arrangement may exist. A fragment that is no step's reactant has seldom had such a start.", "Of 161 random states and tops on covered faces, a search twice as long from another seed found one lower by over 0.1 eV for 29 (18%), by 1.12 eV at most, and only a higher one for 25. It found one for 1 of the 2 that had none.", "In 14 random cases with no spin in the narrower cells, VASP's r²SCAN+rVV10 gave the saddles' heights over their two ends within 0.008 eV of this program's on average (1.0% of their mean size), and 0.04 eV at worst."], "search": "The learned potential PET-MAD relaxed 56 starts, and then 48 changes to the lowest. The starts brought the free molecule down onto the layer or into a hole in it, or took its poses from the clean face, so a lower form may lie behind a barrier. Some were set aside, as it left the surface (8 starts); it broke up (1 start). Another learned potential relaxed the lowest again. DFT relaxed 6 of the proposed structures.", "reaction": "H2(g) → H2*", "its_energy_eV": {"covered": {"rev-vdW-DF2": -0.08, "r²SCAN+rVV10": -0.09, "optB88-vdW": -0.11, "RPBE": 0.05, "range": "0.16 eV, of values near zero (0.03 eV without RPBE)", "signs": "differ, but only by RPBE's"}, "clean": {"rev-vdW-DF2": -0.05, "r²SCAN+rVV10": -0.06, "optB88-vdW": -0.06, "RPBE": 0.02}}, "rise_from_the_clean_face_eV": {"rev-vdW-DF2": -0.04, "r²SCAN+rVV10": -0.04, "optB88-vdW": -0.05, "RPBE": 0.03, "range": "0.08 eV, of values near zero (0.01 eV without RPBE)", "signs": "too near zero to tell"}, "in_rev-vdW-DF2": {"bonded": "it lies clear of the slab", "bonded_on_the_clean_face": "no bond to the slab", "bonds_to_the_slab_Å": "none, and the nearest contact is 3.41 Å", "own_bonds_Å": {"H1–H2": 0.75}, "bader_charge_e": -0.01, "bader_charges_e": {"H1": 0.02, "H2": -0.02}, "work_function_eV": {"the_layer_alone": 6.11, "with_it": 6.07}, "wavenumbers_cm-1": "116 118 137 197 200 4243", "to_the_nearest_spectators_Å": ["H2–C(l) 3.33", "H2–C(l) 3.33", "H2–C(l) 3.33"], "structure_Å": "H1 0.00 0.00 3.54; H2 0.00 0.00 2.79; C(l) 0.21 3.18 1.83; C(l) 2.65 -1.76 1.82; C(l) -2.86 -1.41 1.84"}, "run_times": ["a search for a fragment's layers with the learned potential PET-MAD (136 atoms): 3,047 s on 16 vCPUs (AMD EPYC).", "anneals by molecular dynamics, and relaxations with a learned potential, and not DFT (108 atoms): 97 s on one shared H100.", "relaxations with a learned potential, and not DFT, 2 runs (108 to 110 atoms): 1 to 3 s each on one shared H100.", "rev-vdW-DF2 relaxation of a slab in our DFT code, 10 runs (108 to 110 atoms): 97 to 444 s each on 16 vCPUs (AMD EPYC, Intel Xeon).", "rev-vdW-DF2 single point on a slab in our DFT code, with a search for lower electronic states, 4 runs (108 to 110 atoms): 56 to 596 s each on 16 vCPUs (AMD EPYC).", "a search for a fragment's poses with the learned potential PET-MAD (98 atoms): 132 s on 16 vCPUs (AMD EPYC).", "a search for a fragment's poses among spectators with the learned potential PET-MAD (110 atoms): 336 s on 16 vCPUs (AMD EPYC).", "r²SCAN+rVV10 single point on a slab in our DFT code, with a search for lower electronic states, 2 runs (108 to 110 atoms): 286 to 295 s each on 16 vCPUs (AMD EPYC).", "optB88-vdW single point on a slab in our DFT code, with a search for lower electronic states, 2 runs (108 to 110 atoms): 101 to 263 s each on 16 vCPUs (AMD EPYC, Intel Xeon).", "RPBE single point on a slab in our DFT code, with a search for lower electronic states, 2 runs (108 to 110 atoms): 135 to 176 s each on 16 vCPUs (Intel Xeon).", "rev-vdW-DF2 force constants of an adsorbate by finite differences in our DFT code (110 atoms): 437 s on 16 vCPUs (Intel Xeon)."]}